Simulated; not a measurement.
{"formula": "BaMg2V2O8", "space_group": "R-3", "property": "refractive index and optical absorption", "method": {"name": "r²SCAN by independent particles, moved to HSE06's gap, without excitons, local fields, phonons or spin–orbit coupling", "program": "dft", "known_error": "In our tests on 54 crystals with direct gaps over 1.2 eV, it missed the refractive index measured below the gap by 3% on average, while Abbe numbers were about a quarter too high, and absorption near the edge was often only half the measured."}, "notes": ["The onsets share the error of HSE06's gap. In our tests on 35 oxides of early transition metals to which it gave over 4 eV, HSE06's gap was always wider than the measured one, mostly an edge of absorption, by 1.0 eV on average.", "Coordinates of k are in the reciprocal axes of the conventional cell.", "The remaining notes are on the crystal's structure and ground state.", "In our tests on thirteen oxides of pentavalent V, the gap in r²SCAN was from 13% narrower than the measured one to 30% wider, and more often wider."], "caution": "The crystal's structure or ground state is in some doubt; see the notes after the results.", "structure": {"cell": {"a": 5.075, "c": 22.386}, "sites": [["Ba", "3a", 0, 0, 0], ["Mg", "6c", 0, 0, 0.1715], ["V", "6c", 0, 0, 0.4242], ["O", "6c", 0, 0, 0.3501], ["O", "18f", -0.0002, 0.3483, 0.7806]], "relaxed_in": "r²SCAN", "starting_structure": "a calculated one from the Open Quantum Materials Database"}, "values": {"refractive_index_at_long_wavelengths": 1.94, "electronic_permittivity": 3.78, "refractive_index_at_589_nm": 1.99, "refractive_index_at_589_nm_by_polarisation": {"across c": 1.97, "along c": 2.02}, "birefringence_at_long_wavelengths": 0.05, "birefringence_at_589_nm": 0.054, "abbe_number": 31, "onset_of_direct_absorption_at_1_per_μm_eV": 5.41, "onset_above_band_gap_eV": 0.08, "onset_of_direct_absorption_at_10_per_μm_eV": 5.43, "direct_absorption_at_589_nm_per_μm": 0, "efficiency_of_an_ideal_solar_cell_0.5_μm_thick_by_direct_absorption_percent": 0.0}, "ground_state": {"method": "r²SCAN", "program": "dft", "energy_above_hull_meV_per_atom": 6, "magnetic_order": "none"}, "notes_on_the_results": {"notes": ["Every transition is moved up by 1.26 eV, which makes the least direct gap 5.41 eV, as in HSE06. The band gap in HSE06 is 5.33 eV, and without phonons nothing is absorbed between the two.", "The transition across r²SCAN's least direct gap, at a point near k = (0.62, −0.29, 0.9), is weak: its Kane energy 2|p|²/m is 0.39 eV, as a mean over polarisations (0.06 across c and 1.0 along c). No transition at that point up to 3.0 eV higher has a mean Kane energy of 1 eV. But absorption is strong just above that gap, so the transition across the least direct gap doesn't describe the edge.", "Up to 12 eV, the mean ε₂, smoothed by 0.1 eV, has peaks of 4.3 at 5.7 eV, 5.0 at 7.3 eV and 6.7 at 8.9 eV.", "The remaining notes are on the crystal's structure and ground state.", "The crystal lies 6 meV per atom above another structure of this formula, a measured one (COD 2002354) in space group I4_1/acd."]}, "run_times": {"this_property": ["HSE06 single point with band energies (13 atoms, 32 k-points, bands at 3 k-points): 14 s on 16 vCPUs (AMD EPYC).", "r²SCAN single point with independent-particle optics (13 atoms, 108 k-points, 105 bands, k·p interpolation between the k-points): 50 s on 4 vCPUs (AMD EPYC).", "r²SCAN single point with independent-particle optics (13 atoms, 108 k-points, 1 k-point for the optics, 38 empty bands): 14 s on 4 vCPUs (AMD EPYC).", "Together these used 8.0 vCPU-minutes."]}}